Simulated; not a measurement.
{"formula": "Mn3OCl5", "space_group": "P-1", "property": "altermagnetism and spin splitting", "method": {"name": "r²SCAN+U+rVV10 (U = 1.7 eV on Mn)", "program": "dft", "known_error": "Its classing of a given order agreed with a second analysis for all 137 antiferromagnets in our tests, so it is as sure as the calculated order and structure."}, "notes": ["These values belong to the calculated collinear order, which may well not be the real one, and another order would have others.", "The remaining notes are on the crystal's structure and ground state.", "In our tests on five chlorides and bromides, the gap in r²SCAN with a U was up to 1.5 eV too narrow.", "r²SCAN+U+rVV10 can choose the wrong magnetic order, or give one to a crystal that really has none."], "caution": "The crystal's structure or ground state is in some doubt; see the notes after the results.", "structure": {"cell": {"a": 7.192, "b": 6.784, "c": 8.084, "alpha": 102.67, "beta": 103.9, "gamma": 89.25}, "sites": [["Mn", "1a", 0, 0, 0], ["Mn", "1c", 0, 0.5, 0], ["Mn", "2i", 0.3193, 0.3242, 0.2792], ["Mn", "2i", 0.3423, 0.8281, 0.3394], ["O", "2i", 0.134, 0.2554, 0.027], ["Cl", "2i", 0.0688, 0.5878, 0.3165], ["Cl", "2i", 0.0755, 0.0756, 0.3162], ["Cl", "2i", 0.4172, 0.9173, 0.6693], ["Cl", "2i", 0.277, 0.7446, 0.0105], ["Cl", "2i", 0.4121, 0.4222, 0.6513]], "relaxed_in": "r²SCAN+U+rVV10 (U = 1.7 eV on Mn)", "starting_structure": "a calculated one from the Alexandria database"}, "values": {"is_altermagnet": false, "largest_spin_moment_within_a_sphere_μB": 4.4}, "ground_state": {"method": "r²SCAN+U+rVV10", "program": "dft", "energy_above_hull_meV_per_atom": 116, "magnetic_order": "antiferromagnetic", "kind_of_order_is_decided_in_this_method": false}, "notes_on_the_results": {"notes": ["In the calculated order, spins are opposed in all of the Mn2–Mn3 pairs at 3.23 Å and in all of the Mn1–Mn3 pairs at 3.27 Å. An element's sites are numbered as they come in the structure. The real crystal's pattern can be another.", "It isn't an altermagnet, since a translation takes one spin's atoms to the other's, which makes the two spins' bands the same at every k-point. None of the orders that were searched is one.", "The remaining notes are on the crystal's structure and ground state.", "The crystal's relaxation moved far from the starting structure.", "The magnetic order is undecided, since the lowest states are too close to rank with confidence."]}}